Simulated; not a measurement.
{"formula": "Na2FeIrO6", "space_group": "Cm", "property": "magnetic ground state among collinear orders", "method": {"name": "r²SCAN+U (U = 2.5 eV on Fe)", "program": "The DFT code, and the DFT code for spin–orbit coupling, in r²SCAN's locally collinear form", "known_error": "On oxides and halides with a U in our tests, it told rightly whether a magnet has a net moment or is an antiferromagnet in 158 of 184, missed measured ordered moments by 0.3 μB on average, and gave an order to 10 of 11 that really have none. Its competing phases and elements may have used any of our builds. Put on one zero, their energies agreed within 0.13 meV per atom in nine of ten, but about one magnetic run in fifty ended in another state."}, "notes": ["The moments are spins alone, and a site's is that within a sphere whose radius is about 0.4 of its atom's shortest bond. That holds only a third to three quarters of a 4d or 5d ion's spin.", "A label such as O3 counts that element's sites, in the structure's order.", "The values with spin–orbit coupling rest on a further run, with no atom moved and the spins started along c. All the others leave it out.", "The magnetic orders were compared without spin–orbit coupling, which is strong on Ir, and can change which is lowest."], "caution": "Some of these results are doubtful; see the notes after them.", "values": {"magnetic_order": "antiferromagnetic", "kind_of_order_is_decided_in_this_method": false, "net_moment_μB_per_formula_unit": 0.0, "site_moments_μB": {"Fe": [3.89, -3.89], "Ir": [0.61, -0.61], "O3": [0.21, -0.21], "O2": [0.06, -0.06], "O1": [0.19, -0.19]}, "with_spin_orbit": {"sizes_of_spin_moments_μB": {"Fe": 3.89, "Ir": 0.53, "O": {"from": 0.02, "to": 0.2}}}, "without_it_on_the_same_k_points": {"sizes_of_spin_moments_μB": {"Fe": 3.89, "Ir": 0.61, "O": {"from": 0.01, "to": 0.21}}}, "list_of_orders": [{"order": "parallel spins on Fe with Ir opposed", "energy_meV_per_magnetic_atom": 0}, {"order": "the ground state's order (spins opposed in half of the Fe–Fe pairs at 5.37 Å)", "energy_meV_per_magnetic_atom": 11.4}, {"order": "spins opposed in 2/3 of the Fe–Fe pairs at 5.37 Å", "energy_meV_per_magnetic_atom": 35}, {"order": "no moments", "energy_meV_per_magnetic_atom": 1308}]}, "structure": {"cell": {"a": 9.234, "b": 5.408, "c": 5.382, "beta": 125.43}, "sites": [["Na", "2a", 0, 0, 0], ["Na", "2a", 0.4991, 0, 0.4739], ["Fe", "2a", 0.247, 0, 0.7411], ["Ir", "2a", 0.7497, 0, 0.2354], ["O", "2a", 0.5074, 0, 0.9084], ["O", "2a", 0.9939, 0, 0.5694], ["O", "4b", 0.2066, 0.2537, 0.4334], ["O", "4b", 0.2976, 0.2559, 0.0404]], "relaxed_in": "r²SCAN+U (U = 2.5 eV on Fe)", "starting_structure": "a calculated one from the Alexandria database"}, "ground_state": {"method": "r²SCAN+U", "program": "The DFT code, and the DFT code for spin–orbit coupling, in r²SCAN's locally collinear form", "energy_above_hull_meV_per_atom": 43}, "notes_on_the_results": {"notes": ["By their coarse meshes of k-points, the list's energies can be several meV off.", "The crystal's relaxation began in space group R-3 with 10 atoms in the primitive cell, and didn't keep that symmetry.", "The magnetic order is undecided, since the lowest states are too close to rank with confidence. One of them has a net moment of 3.0 μB per formula unit, and the values are for another. Spins are opposed in all of the Fe–Ir pairs at 3.74 Å and in 2/3 at 3.78 Å. The pairs that O bridges at over 140° are Fe–O–Ir at 3.74 Å (152°), all opposed; Fe–O–Ir at 3.78 Å (152 to 158°), 2/3 opposed; and Fe–O–Ir at 3.85 Å (161°), all parallel.", "This is the lowest state found from 12 collinear starts. The list's distances and energies, per Fe or Ir atom, are from rougher runs with fewer k-points, on the structure relaxed from parallel spins. With the two compared states relaxed and with the full k-points, this state lies 0.5 meV per Fe or Ir atom below the state whose large Fe spins are parallel. The list leaves out further states, from +26 up.", "This order ends lower than in the list, after a relaxation that shifts atoms by up to 0.30 Å.", "The electrons with a U may settle in several states, and this is the lowest that a search found in this cell.", "The crystal comes out as a metal with its U, which suits insulators: a U favours moments, and an order of charges or orbitals that would open a gap can be missed.", "That build's U acts on slightly different orbitals, and its runs started from the ground state's moments, but not from its filling of the orbitals. The spins' common axis was held where it started, and another may be lower in energy. Of the runs with and without the coupling, the DFT code warned, as it usually does for a metal with a U, that a state with another order of spins, orbitals or charges may be lower and have a gap.", "With spin–orbit coupling, Ir's spin density can point many ways within each atom, and r²SCAN has no unique form for that. The run with it takes the locally collinear form, which follows the spin's direction at each point. The gap and Ir's spin can depend strongly on that choice, and on the code. The projected form, which is the DFT code's default and takes only the spin along one axis, tends to give narrower gaps, and the multicollinear form wider ones. None is known to be the most accurate.", "The integral of the spin density's size, whatever its direction, is 5.86 μB per formula unit with the coupling and 6.01 without it."]}}